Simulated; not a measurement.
{"formula": "ThNI", "space_group": "P4/nmm", "property": "phonon spectrum", "method": {"name": "harmonic phonons by finite displacements in r²SCAN+rVV10", "program": "Our DFT code for the forces and phonopy 4.13 for the interpolation, with our own scripts for the force constants and sums", "known_error": "In our tests of r²SCAN on insulators without moments, the highest optical frequency at Γ, without any longitudinal shift, was typically 1.3% from the measured one (91 crystals) and the entropy at 298 K 1.2% (62), with nine in ten within about 6 and 4%, but one soft polar mode was 30% too low."}, "notes": ["The force constants are from frozen waves at 12 distinct wavevectors, on a superlattice that is at least 16 Å across.", "The LO–TO splitting is from Born charges and ε∞ found by perturbation theory in our DFT code with r²SCAN.", "The optical frequencies at Γ are without the shift of the longitudinal modes.", "The sums over the modes are given whether or not the crystal survives to each temperature, and leave out anharmonicity and thermal expansion.", "An instability between the calculated wavevectors could be missed, as could a weak one to a uniform strain.", "The Debye temperature is that of a Debye spectrum with the same mean frequency, and can lie far from the usual one, which rests on the sound waves.", "The dispersion's lines are in the reciprocal axes of the conventional cell, and run from Γ up to the wave that doubles the primitive cell. A point with * is interpolated, which is least sure for the lowest branches, and can make a real mode imaginary. At ζ = 0 the longitudinal modes have their shift for that direction.", "The vibrations are calculated without spin–orbit coupling, which can shift them with such heavy atoms.", "The remaining notes are on the crystal's structure and ground state.", "The gap in r²SCAN+rVV10 is typically 20 to 30% too narrow, by our tests.", "With spin–orbit coupling a gap in r²SCAN+rVV10 is usually too narrow, so it needn't be nearer the real one than the gap without."], "values": {"has_imaginary_modes": false, "highest_frequency_cm-1": 662, "optical_frequencies_at_gamma_cm-1": [63, 63, 63, 63, 93, 98, 116, 116, 180, 365, 365, 376, 539, 539, 571], "highest_longitudinal_frequency_at_gamma_cm-1": 619, "frequencies_at_zone_boundary_cm-1": {"Z": [17, 17, 23, 53, 53, 69, 69, 82, 113, 116, 116, 181, 365, 365, 376, 539, 539, 619], "X": [56, 56, 75, 75, 90, 90, 95, 95, 97, 97, 175, 175, 408, 408, 461, 461, 593, 593], "R": [56, 56, 77, 77, 83, 83, 97, 97, 99, 99, 176, 176, 407, 407, 461, 461, 594, 594], "M": [83, 83, 85, 85, 91, 91, 103, 103, 127, 127, 194, 194, 357, 357, 358, 358, 662, 662], "A": [84, 84, 85, 85, 90, 90, 103, 103, 127, 127, 194, 194, 357, 357, 358, 358, 661, 661]}, "dispersion_cm-1": {"(ζ, 0, 0)": {"ζ = 0": [0, 0, 0, 63, 63, 63, 80, 93, 98, 116, 116, 180, 365, 376, 539, 539, 544, 571], "ζ = 1/8*": [16, 28, 42, 62, 65, 69, 78, 94, 99, 115, 128, 176, 373, 376, 518, 534, 552, 582], "ζ = 1/4": [38, 47, 60, 72, 72, 76, 79, 91, 109, 112, 149, 170, 377, 395, 478, 518, 567, 593], "ζ = 3/8*": [53, 58, 62, 76, 82, 85, 88, 93, 106, 106, 167, 172, 387, 427, 439, 493, 582, 598], "ζ = 1/2": [56, 56, 75, 75, 90, 90, 95, 95, 97, 97, 175, 175, 408, 408, 461, 461, 593, 593]}, "(ζ, ζ, 0)": {"ζ = 0": [0, 0, 0, 63, 63, 63, 80, 93, 98, 116, 116, 180, 365, 376, 539, 539, 544, 571], "ζ = 1/8*": [24, 36, 55, 67, 68, 69, 79, 91, 105, 125, 128, 174, 362, 375, 504, 522, 570, 591], "ζ = 1/4": [56, 66, 74, 77, 80, 80, 86, 87, 117, 129, 155, 176, 346, 380, 442, 470, 613, 622], "ζ = 3/8*": [79, 80, 81, 84, 88, 91, 93, 96, 122, 126, 181, 189, 344, 375, 383, 398, 648, 650], "ζ = 1/2": [83, 83, 85, 85, 91, 91, 103, 103, 127, 127, 194, 194, 357, 357, 358, 358, 662, 662]}, "(0, 0, ζ)": {"ζ = 0": [0, 0, 0, 63, 63, 63, 63, 93, 107, 116, 116, 180, 365, 365, 376, 539, 539, 619], "ζ = 1/8*": [6, 6, 8, 60, 60, 66, 66, 91, 109, 116, 116, 180, 365, 365, 376, 539, 539, 619], "ζ = 1/4*": [12, 12, 16, 57, 57, 68, 68, 87, 111, 116, 116, 181, 365, 365, 376, 539, 539, 619], "ζ = 3/8*": [16, 16, 21, 54, 54, 69, 69, 84, 113, 116, 116, 181, 365, 365, 376, 539, 539, 619], "ζ = 1/2": [17, 17, 23, 53, 53, 69, 69, 82, 113, 116, 116, 181, 365, 365, 376, 539, 539, 619]}}, "density_of_states": {"bin_width_cm-1": 40, "percent_of_modes": [2, 21, 29, 6, 9, 0, 0, 0, 2, 9, 4, 3, 3, 2, 3, 5, 2]}, "mean_frequency_cm-1": 225, "mean_frequency_by_element_cm-1": {"Th": 124, "N": 473, "I": 78}, "debye_temperature_of_the_mean_frequency_K": 431, "widest_gap_cm-1": 147, "branch_groups": [{"branches": 12, "range_cm-1": [0, 194], "kinetic_energy_percent": {"I": 50, "Th": 49}}, {"branches": 6, "range_cm-1": [341, 662], "kinetic_energy_percent": {"N": 98}}], "zero_point_energy_meV_per_atom": 41.8, "vibrational_free_energy_meV_per_atom": {"50 K": 41, "100 K": 36, "200 K": 15, "298 K": -16, "600 K": -149, "1000 K": -384}, "vibrational_entropy_J_per_K_mol_atoms": {"50 K": 5.5, "100 K": 13.9, "200 K": 25.6, "298 K": 33.8, "600 K": 49.9, "1000 K": 62.4}, "isochoric_heat_capacity_J_per_K_mol_atoms": {"50 K": 9.3, "100 K": 14.6, "200 K": 19.3, "298 K": 21.7, "600 K": 24.0, "1000 K": 24.6}, "isochoric_specific_heat_at_298_K_J_per_g_K": 0.175, "mean_on_site_force_constant_N_per_m": {"Th": 267, "N": 195, "I": 48}, "rms_displacement_along_one_axis_at_298_K_Å": {"Th": 0.075, "N": 0.084, "I": 0.111}, "rms_displacement_along_one_axis_at_0_K_Å": {"Th": 0.028, "N": 0.054, "I": 0.043}, "rms_displacement_by_axis_at_298_K_Å": {"Th": {"c": 0.091, "perpendicular to c": 0.065}, "N": {"c": 0.104, "perpendicular to c": 0.071}, "I": {"c": 0.108, "perpendicular to c": 0.112}}}, "structure": {"origin_choice": 2, "cell": {"a": 4.108, "c": 9.268}, "sites": [["Th", "2c", 0.25, 0.25, 0.1227], ["N", "2a", 0.75, 0.25, 0], ["I", "2c", 0.25, 0.25, 0.6643]], "relaxed_in": "r²SCAN+rVV10", "starting_structure": "a calculated one from the Materials Project"}, "ground_state": {"method": "r²SCAN+rVV10", "program": "our DFT code", "energy_above_hull_meV_per_atom": 0, "magnetic_order": "none"}, "repeats": [{"of": "harmonic phonons", "report": ["VASP repeated the harmonic phonons with r²SCAN+rVV10, on our DFT code's structure, at all its wavevectors. The Born charges and ε∞ are our DFT code's.", "Stability of the harmonic phonons in r²SCAN+rVV10: no mode is imaginary at the wavevectors that were calculated, and the interpolation finds none between them, though it can miss a weak instability to a uniform strain.", "At Γ the optical modes are at 63 (×2), 63 (×2), 94, 98, 117 (×2), 181, 371 (×2), 379, 543 (×2) and 573 cm⁻¹. That is without the field of a longitudinal wave, with which the highest is 620 cm⁻¹. The whole spectrum's top is 665 cm⁻¹.", "On the zone's boundary, where a wave doubles the cell, the lowest mode at each point is 17 cm⁻¹ at Z, 56 cm⁻¹ at X, 56 cm⁻¹ at R, 84 cm⁻¹ at M and 84 cm⁻¹ at A. The softest has 72% of its kinetic energy on Th and 23% on I, and moves the atoms mostly perpendicular to c.", "Branches, with each element's share of their kinetic energy: 12 from 0 to 195 cm⁻¹ (50% I, 49% Th); 6 from 346 to 665 cm⁻¹ (98% N). The gap between them is 151 cm⁻¹ wide, and the frequency of its upper edge is 1.77 times that of its lower edge.", "The mean frequency is 226 cm⁻¹. By element it is 125 for Th, 476 for N and 78 for I. At 298 K the root-mean-square displacement along one axis, averaged over all directions, is 0.075 Å for Th, 0.084 Å for N and 0.111 Å for I.", "The zero-point energy is 42.1 meV per atom, and the vibrational free energy, with it, is −15 meV per atom at 298 K, −148 at 600 K and −383 at 1000 K. At 298 K the entropy is 33.7 and the heat capacity at constant volume 21.7 J/(K·mol of atoms), which is 87% of 3R. These leave out anharmonicity and thermal expansion.", "For this check both codes moved the atoms by about 0.025 Å, and not the first run's 0.003, so our test by energy that the electrons kept their state is looser. VASP's energy at rest isn't tested, since the codes' energies can't be compared.", "VASP repeated the forces on our DFT code's structure."], "run_times": {"this_calculation": ["Our DFT code, r²SCAN+rVV10 single point, 6 runs (6 atoms, 128 k-points): 20 to 24 s each on 4 vCPUs (AMD EPYC), summing to 2.2 min.", "Our DFT code, r²SCAN+rVV10 single point, 31 runs: from 8 s (12 atoms, 64 k-points) to 30 s (24 atoms, 32 k-points) on 16 vCPUs (AMD EPYC), summing to 9.7 min.", "phonopy, phonon spectrum and thermal properties from given force constants (6 atoms): 1 s on 4 vCPUs (AMD EPYC)."]}}], "notes_on_the_results": {"notes": ["The zone's boundary is listed only where a wave doubles the cell. The softest mode there has 72% of its kinetic energy on Th and 23% on I, and moves the atoms mostly perpendicular to c."]}, "run_times": {"this_property": ["Our DFT code, r²SCAN+rVV10 single point, 7 runs (6 atoms, 128 k-points): 8 to 22 s each on 4 vCPUs (AMD EPYC), summing to 2.0 min.", "Our DFT code, r²SCAN+rVV10 single point, 31 runs: from 10 s (12 atoms, 64 k-points) to 35 s (24 atoms, 32 k-points) on 16 vCPUs (AMD EPYC), summing to 10 min.", "Our DFT code, r²SCAN DFPT permittivity and Born charges with their ground state (6 atoms, 64 k-points, further k-points of its own for the field's response): 27 s on 4 vCPUs (AMD EPYC).", "phonopy, phonon spectrum and thermal properties from given force constants (6 atoms): 2 s on 4 vCPUs (AMD EPYC).", "phonopy, phonon density of states from given force constants (6 atoms): 1 s on 4 vCPUs (AMD EPYC).", "phonopy, phonon dispersion from given force constants (6 atoms): 1 s on 4 vCPUs (AMD EPYC).", "Together these used 2.8 vCPU-hours."]}}